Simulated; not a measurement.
{"material": "amorphous SiO₂/largely crystalline HfO₂ with an oxide layer of 75% Ce and 25% Dy", "family": "dipole layers between amorphous silica and largely crystalline hafnia", "design": {"dopant": "Ce", "codopant": "Dy", "share": 25}, "added_cations_1e14_per_cm2": {"Ce": 5.44, "Dy": 1.81}, "method": "Learned potentials made this structure. NEP89 quenched the two films, and PET-MAD relaxed them, and then, with every mass set to 25 u, melted the middle of the stack at 5000 K, held it at 3200 K for 4.5 ps, cooled it to 1400 K in 9 ps and then to 100 K, and relaxed it. r²SCAN in our DFT code at 500 eV (PAW, Γ point, dipole correction) then relaxed it for up to 12 steps, towards 0.12 eV/Å. Atoms tagged 0 stayed where the potentials put them, and those tagged 2 moved as one body. The undoped stacks' and crystalline oxides' values were calculated beforehand in our DFT code, with the same PAW files. A threshold shift is the vacuum step of a blank, which is the same stack with a layer of HfO₂, less this stack's. The learned potential is poor for open 4f shells, so it melted Y in place of Dy, and only the DFT relaxation tells the two apart. There Dy is trivalent, with its 4f electrons held in the core, so their levels are left out of the gap.", "check_against_measurements": "This method missed its check: for six elements, differences between mean shifts were 0.32 V off, where 0.25 was allowed and predicting no change gives 0.44. That supports a large change's direction, and not its size. The other quantities are unchecked. No measured shift was compared for Ce. Measured with Dy alone, in other stacks: about −0.25 V from a 1 nm cap, of which an unknown share reached the interface (Van Elshocht et al., Journal of Vacuum Science and Technology B 27, 209, 2009).", "limits": "There is no silicon channel, gate metal or fixed charge, and the layer was put at the interface by hand. The potentials have no explicit long-range electrostatics. PET-MAD's energies favour large dipoles more than r²SCAN's do, so it probably exaggerates differences between layers. The slab's free faces can set its gap. The melt's height is fixed by an assumed volume for each oxide, which the added thickness mostly repeats.", "note": "This is one small glass. Its step scatters from glass to glass by 0.6 to 1.2 V, depending on the layer, so only the mean of many is a prediction. A state's shares are as our DFT code divides it among the atoms, and another division would give other shares.", "caution": "Some of these results are doubtful; see the notes after them.", "zero_of_the_shifts": "The blank only adds HfO₂ to HfO₂, which should shift nothing, yet its vacuum step lies 0.26 ± 0.05 V from that of the stack with no layer, for an unknown cause. So the zero of these shifts is unsure by about that much, and those from the blank were mostly more negative than the measured ones.", "threshold_shift_of_all_cells_V": {"mean": -0.391, "standard_error": 0.057, "cells": 126, "mean_from_the_stack_with_no_layer": -0.13}, "r2SCAN": {"vacuum_step_hafnia_less_silica_eV": -1.488, "slab_gap_eV": 1.713, "highest_filled_state_shares": {"O": 0.8, "Si": 0.0, "Hf": 0.01, "Ce": 0.18, "Dy": 0.01}, "lowest_empty_state_shares": {"O": 0.04, "Si": 0.0, "Hf": 0.0, "Ce": 0.96, "Dy": 0.0}, "threshold_shift_V": 0.433, "largest_force_left_eV_per_angstrom": 0.113, "dopants": {"Ce": {"effective_coordination_number": 4.31, "oxygen_bond_angstrom": 2.19, "share_of_its_oxygens_on_Si": 0.43, "share_of_its_oxygens_on_Hf": 0.29}, "Dy": {"effective_coordination_number": 4.9, "oxygen_bond_angstrom": 2.222, "share_of_its_oxygens_on_Si": 0.22, "share_of_its_oxygens_on_Hf": 0.56}}, "Si_O_Si_bridges": 42, "oxygens_on_one_Si": 12, "O_O_bonds": 0}, "structure_from_the_learned_potentials": {"cell_angstrom": [10.5, 10.5, 30.0], "elements": "O Si O O O Si Si Si Si O O Si O O Si O O Si O O O Si O O O O O Si Si Si O O O O O Si O Si O Si O O O Si Si O O O Si Si O O Si O Si O O O O O O Si O O Si O O O O O O Si Hf O O Hf O Hf O Hf O O Hf O Hf O O O O O Hf Hf Hf O O Hf O O O Hf O Hf O Hf O O O O Hf Hf Hf Hf O Hf O O O Hf O O O O O Hf O Hf O O O O Hf O O O O Hf O O O O O Hf O O O O Ce O O Dy Ce O O O O O O Ce O O Ce Ce O O Ce Dy O", "tags": "00010110100001111010110111100011010001011100000110011110100001100101011122221121112222111111222122112222111122111222211221212211111221112122221111111111111111111111111", "positions_angstrom": [[9.705, 2.914, 5.506], [5.353, 4.503, 6.917], [2.316, 9.972, 6.031], [6.153, 3.88, 10.878], [0.91, 6.389, 7.846], [8.777, 4.57, 13.709], [5.887, 10.279, 11.845], [0.956, 6.766, 6.247], [4.091, 8.137, 13.237], [6.154, 0.969, 8.112], [7.594, 1.298, 5.944], [10.492, 2.656, 8.656], [0.578, 3.699, 7.561], [8.621, 7.412, 10.765], [6.056, 2.245, 10.803], [1.714, 7.393, 10.269], [1.702, 10.433, 10.801], [9.18, 1.547, 6.282], [5.208, 10.052, 10.35], [6.654, 5.392, 6.537], [10.305, 5.447, 11.204], [1.6, 7.511, 11.899], [1.204, 1.643, 9.034], [1.954, 6.088, 12.625], [9.186, 3.513, 12.506], [5.674, 1.394, 12.154], [7.399, 1.479, 10.242], [7.882, 5.614, 7.543], [3.874, 9.891, 6.567], [2.011, 6.292, 9.032], [1.471, 7.535, 15.903], [6.311, 6.484, 10.023], [5.508, 2.968, 6.4], [4.538, 5.57, 15.319], [10.183, 0.298, 5.933], [0.75, 9.684, 6.496], [4.953, 0.424, 5.864], [7.512, 7.617, 9.653], [9.308, 1.839, 7.881], [9.486, 6.674, 11.89], [9.691, 0.08, 10.112], [3.865, 3.24, 12.991], [0.666, 5.363, 5.424], [6.073, 1.426, 6.547], [3.725, 6.947, 6.73], [9.153, 5.271, 6.698], [5.13, 4.514, 8.538], [2.387, 4.938, 9.82], [10.364, 3.83, 11.437], [10.303, 4.247, 6.239], [4.221, 5.457, 6.272], [9.898, 3.249, 10.002], [0.752, 0.121, 9.512], [7.482, 9.24, 9.427], [6.318, 4.898, 9.594], [3.804, 10.355, 8.131], [7.49, 10.0, 11.818], [2.442, 7.147, 5.794], [4.506, 8.368, 6.492], [0.769, 9.697, 8.129], [0.193, 8.203, 6.03], [8.016, 3.653, 17.237], [5.087, 9.42, 12.903], [7.91, 7.113, 8.193], [4.909, 0.551, 9.081], [9.415, 10.182, 14.598], [7.689, 4.542, 8.764], [4.692, 1.975, 9.879], [3.37, 6.848, 8.326], [0.064, 7.811, 12.359], [6.494, 4.234, 17.128], [8.11, 10.466, 10.356], [0.845, 6.447, 24.137], [0.837, 2.445, 22.569], [0.845, 4.97, 22.753], [4.343, 1.193, 24.15], [0.611, 6.19, 18.775], [2.739, 9.945, 19.018], [2.594, 5.296, 24.57], [0.846, 2.342, 20.518], [4.038, 8.378, 14.856], [7.774, 0.698, 18.831], [6.092, 3.856, 23.043], [6.095, 0.044, 24.576], [0.841, 1.19, 24.149], [7.841, 10.223, 22.755], [6.074, 1.016, 20.636], [2.6, 3.544, 20.931], [4.417, 0.737, 18.777], [9.217, 4.744, 17.284], [6.0, 4.816, 19.178], [4.314, 2.132, 20.372], [7.843, 6.446, 24.14], [4.34, 7.694, 22.562], [0.843, 10.225, 22.748], [9.594, 4.922, 19.364], [2.592, 2.486, 24.524], [7.838, 2.446, 22.564], [2.524, 10.119, 17.018], [9.434, 9.923, 19.066], [6.095, 7.736, 24.517], [7.842, 1.194, 24.148], [4.344, 10.221, 22.761], [2.593, 3.854, 23.048], [2.39, 1.072, 20.212], [6.074, 1.269, 14.961], [9.605, 6.346, 20.808], [9.553, 8.832, 20.897], [6.093, 9.108, 23.045], [9.592, 9.11, 23.034], [6.099, 10.023, 19.08], [2.585, 4.807, 19.07], [9.554, 3.555, 20.949], [4.344, 6.441, 24.145], [2.587, 7.739, 24.515], [9.585, 2.49, 24.526], [7.839, 7.696, 22.555], [0.811, 7.515, 20.418], [2.547, 6.296, 20.488], [9.594, 5.301, 24.567], [4.342, 4.97, 22.754], [7.78, 5.879, 19.105], [9.593, 7.741, 24.505], [4.317, 7.403, 20.43], [4.34, 2.442, 22.564], [2.592, 9.107, 23.04], [7.823, 8.654, 18.92], [0.829, 3.608, 18.986], [9.776, 1.066, 20.281], [6.048, 8.809, 20.846], [7.771, 7.376, 20.489], [9.594, 0.046, 24.565], [6.093, 5.294, 24.568], [9.882, 10.176, 17.146], [7.987, 3.348, 18.895], [7.834, 2.054, 20.436], [2.588, 0.044, 24.568], [5.972, 6.257, 20.716], [7.842, 4.973, 22.752], [0.845, 7.695, 22.551], [6.09, 2.487, 24.519], [9.591, 3.858, 23.049], [6.141, 3.532, 20.811], [4.526, 6.747, 12.572], [0.863, 9.034, 19.045], [4.034, 2.422, 16.065], [3.404, 4.888, 11.804], [6.119, 9.971, 16.977], [2.667, 8.823, 20.882], [0.875, 9.628, 15.548], [3.62, 6.908, 16.457], [10.036, 4.735, 14.668], [2.264, 0.541, 14.216], [4.32, 8.649, 18.808], [8.371, 2.372, 16.381], [4.264, 3.545, 18.981], [1.298, 3.185, 11.885], [8.039, 0.321, 15.852], [2.417, 5.14, 17.084], [4.398, 6.048, 18.71], [2.475, 1.31, 12.383], [5.416, 3.564, 14.998], [8.535, 6.071, 13.029], [2.619, 8.583, 12.605], [4.382, 0.383, 15.932], [0.452, 5.661, 16.31], [7.342, 4.107, 14.295]]}, "structure_after_r2SCAN": {"cell_angstrom": [10.5, 10.5, 30.0], "elements": "O Si O O O Si Si Si Si O O Si O O Si O O Si O O O Si O O O O O Si Si Si O O O O O Si O Si O Si O O O Si Si O O O Si Si O O Si O Si O O O O O O Si O O Si O O O O O O Si Hf O O Hf O Hf O Hf O O Hf O Hf O O O O O Hf Hf Hf O O Hf O O O Hf O Hf O Hf O O O O Hf Hf Hf Hf O Hf O O O Hf O O O O O Hf O Hf O O O O Hf O O O O Hf O O O O O Hf O O O O Ce O O Dy Ce O O O O O O Ce O O Ce Ce O O Ce Dy O", "tags": "00010110100001111010110111100011010001011100000110011110100001100101011122221121112222111111222122112222111122111222211221212211111221112122221111111111111111111111111", "positions_angstrom": [[9.705, 2.914, 5.506], [5.353, 4.503, 6.917], [2.316, 9.972, 6.031], [6.121, 3.86, 10.882], [0.91, 6.389, 7.846], [8.345, 4.447, 13.517], [5.836, 10.228, 11.855], [0.956, 6.766, 6.247], [4.036, 7.934, 13.066], [6.154, 0.969, 8.112], [7.594, 1.298, 5.944], [10.492, 2.656, 8.656], [0.578, 3.699, 7.561], [8.643, 7.469, 10.773], [6.066, 2.218, 10.808], [1.547, 7.331, 10.252], [1.618, 10.366, 10.795], [9.18, 1.547, 6.282], [5.171, 10.057, 10.358], [6.654, 5.392, 6.537], [10.158, 5.389, 11.303], [1.504, 7.344, 11.876], [1.204, 1.643, 9.034], [1.896, 5.929, 12.588], [8.737, 3.451, 12.26], [5.741, 1.366, 12.188], [7.4, 1.462, 10.24], [7.882, 5.614, 7.543], [3.874, 9.891, 6.567], [2.011, 6.292, 9.032], [1.292, 6.844, 15.684], [6.343, 6.47, 10.038], [5.508, 2.968, 6.4], [4.044, 4.817, 14.66], [10.183, 0.298, 5.933], [0.75, 9.684, 6.496], [4.953, 0.424, 5.864], [7.516, 7.614, 9.653], [9.308, 1.839, 7.881], [9.337, 6.629, 11.946], [9.653, 0.078, 10.095], [3.568, 2.716, 12.778], [0.666, 5.363, 5.424], [6.073, 1.426, 6.547], [3.725, 6.947, 6.73], [9.153, 5.271, 6.698], [5.13, 4.514, 8.538], [2.396, 4.948, 9.86], [10.102, 3.769, 11.442], [10.303, 4.247, 6.239], [4.221, 5.457, 6.272], [9.84, 3.28, 9.941], [0.712, 0.117, 9.49], [7.448, 9.232, 9.407], [6.318, 4.888, 9.601], [3.804, 10.355, 8.131], [7.442, 9.948, 11.803], [2.442, 7.147, 5.794], [4.506, 8.368, 6.492], [0.769, 9.697, 8.129], [0.193, 8.203, 6.03], [7.649, 2.871, 16.918], [5.033, 9.236, 12.812], [7.91, 7.113, 8.193], [4.909, 0.551, 9.081], [9.076, 9.571, 14.323], [7.689, 4.542, 8.764], [4.715, 1.97, 9.881], [3.37, 6.848, 8.326], [0.01, 7.651, 12.508], [6.131, 3.481, 16.828], [8.07, 10.442, 10.347], [0.465, 5.479, 23.837], [0.456, 1.477, 22.269], [0.464, 4.002, 22.453], [3.962, 0.225, 23.849], [0.204, 5.341, 18.478], [2.341, 9.056, 18.747], [2.214, 4.328, 24.269], [0.492, 1.448, 20.216], [3.911, 7.916, 14.692], [7.418, -0.197, 18.524], [5.712, 2.888, 22.743], [5.714, -0.923, 24.276], [0.461, 0.222, 23.849], [7.46, 9.256, 22.455], [5.708, 0.097, 20.325], [2.246, 2.627, 20.629], [4.042, -0.132, 18.46], [8.894, 3.9, 17.005], [5.633, 3.933, 18.897], [3.953, 1.234, 20.08], [7.463, 5.478, 23.84], [3.959, 6.726, 22.262], [0.462, 9.257, 22.448], [9.232, 4.011, 19.081], [2.211, 1.519, 24.224], [7.458, 1.478, 22.264], [2.054, 9.426, 16.806], [9.059, 9.006, 18.76], [5.715, 6.768, 24.217], [7.462, 0.227, 23.848], [3.964, 9.253, 22.46], [2.212, 2.887, 22.748], [2.031, 0.168, 19.941], [5.694, 0.557, 14.812], [9.241, 5.412, 20.535], [9.16, 7.899, 20.587], [5.712, 8.14, 22.745], [9.212, 8.143, 22.734], [5.734, 9.122, 18.785], [2.26, 3.919, 18.722], [9.171, 2.615, 20.638], [3.963, 5.473, 23.844], [2.206, 6.771, 24.214], [9.205, 1.523, 24.225], [7.458, 6.728, 22.254], [0.437, 6.604, 20.128], [2.179, 5.376, 20.145], [9.214, 4.333, 24.267], [3.962, 4.002, 22.454], [7.418, 4.978, 18.831], [9.213, 6.774, 24.204], [3.948, 6.5, 20.111], [3.959, 1.474, 22.264], [2.211, 8.139, 22.74], [7.434, 7.751, 18.624], [0.491, 2.74, 18.69], [9.444, 0.161, 19.928], [5.66, 7.875, 20.541], [7.402, 6.463, 20.193], [9.214, -0.921, 24.265], [5.713, 4.327, 24.268], [9.468, 9.192, 16.83], [7.611, 2.454, 18.555], [7.475, 1.15, 20.108], [2.208, -0.924, 24.268], [5.59, 5.333, 20.433], [7.462, 4.005, 22.452], [0.465, 6.728, 22.251], [5.71, 1.519, 24.218], [9.211, 2.89, 22.748], [5.777, 2.598, 20.502], [4.466, 6.577, 12.326], [0.488, 8.137, 18.773], [3.656, 1.801, 15.702], [3.343, 4.686, 11.864], [5.755, 9.167, 16.719], [2.29, 7.884, 20.589], [0.517, 8.919, 15.218], [3.358, 6.109, 16.021], [9.642, 4.482, 14.436], [1.823, 0.025, 14.198], [3.926, 7.78, 18.489], [7.936, 1.652, 15.958], [3.906, 2.652, 18.678], [0.928, 3.042, 12.028], [7.65, -0.478, 15.604], [2.086, 4.385, 16.761], [4.066, 5.176, 18.382], [1.994, 1.147, 12.534], [5.182, 2.771, 14.651], [8.231, 6.025, 12.952], [2.562, 8.415, 12.495], [3.966, -0.267, 15.865], [0.117, 5.061, 16.18], [6.932, 3.943, 14.082]]}, "notes_on_the_results": {"known_limit": "Where our DFT code holds a lanthanide's 4f shell in the core, it uses pslibrary's PAW files with an added f projector. That projector was set by agreement with VASP, so a repeat in VASP isn't wholly independent. "}, "run_times": ["melt and quench of 2 cells with the learned potential PET-MAD, 64 runs (167 atoms): 2,269 to 6,037 s each on 4 vCPUs (AMD EPYC, Intel Xeon).", "r²SCAN relaxation in our DFT code, 127 runs (167 atoms): 453 to 4,989 s each on 16 vCPUs (AMD EPYC, Intel Xeon).", "HSE06 single point in our DFT code, 4 runs (167 atoms): 740 to 1,771 s each on 16 vCPUs (Intel Xeon).", "r²SCAN relaxation in our DFT code, with no result as it passed its time limit: 21,604 s on 16 vCPUs (Intel Xeon)."]}